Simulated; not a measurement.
{"formula": "Ni6RhPt3", "space_group": "P2_1/m", "property": "relaxed structure and formation energy", "method": {"name": "r²SCAN", "program": "dft", "known_error": "On magnetic metals in our tests, it missed measured formation enthalpies by 0.08 eV per atom and volumes by 2% on average. Its competing phases and elements may have used any of our builds. Put on one zero, their energies agreed within 0.13 meV per atom in nine of ten, but about one magnetic run in fifty ended in another state."}, "notes": ["A learned potential took the relaxation's first steps, and DFT finished it. No distortion of lower symmetry was looked for, except any that an order of spins or orbitals brings, so the crystal may be unstable against one.", "The values with spin–orbit coupling rest on a further run, with no atom moved and the spins started along c. All the others leave it out.", "The hull is built from a list of measured and predicted phases of these elements, in the same method. Most of those were relaxed by a learned potential and then loosely by DFT, which in a few left the potential's cell as it was.", "In our tests the cohesive energies of 22 transition metals missed by 0.4 eV per atom on average, and a compound carries its elements' errors in proportion.", "The states at the Fermi level are averaged over about 0.1 eV.", "A label such as Ni1 counts that element's sites, in the structure's order.", "The formation energy is relative to ferromagnetic fcc Ni, fcc Rh and fcc Pt.", "Our list of phases has no other structure of this formula, so none was compared.", "The magnetic orders were compared without spin–orbit coupling, which is strong on Rh, and can change which is lowest.", "r²SCAN can give a metal moments that are too large, or that the real one lacks, and can choose the wrong order."], "structure": {"cell": {"a": 6.946, "b": 4.234, "c": 9.142, "beta": 111.16}, "sites": [["Ni", "2e", -0.0018, 0.25, 0.3245], ["Ni", "2e", 0.1904, 0.25, 0.1317], ["Ni", "2e", 0.3869, 0.25, 0.9284], ["Ni", "2e", 0.6007, 0.25, 0.728], ["Ni", "2e", 0.7922, 0.25, 0.5339], ["Ni", "2e", 0.9896, 0.25, 0.8277], ["Rh", "2e", 0.3888, 0.25, 0.4272], ["Pt", "2e", 0.1817, 0.25, 0.6275], ["Pt", "2e", 0.5851, 0.25, 0.225], ["Pt", "2e", 0.8002, 0.25, 0.0248]], "relaxed_in": "r²SCAN", "before_relaxation": {"source": "a calculated one from the Alexandria database", "space_group": "P2_1/m", "cell": {"a": 6.987, "b": 4.285, "c": 9.183, "beta": 110.5}, "sites": [["Ni", "2e", 0.002, 0.25, 0.3274], ["Ni", "2e", 0.1935, 0.25, 0.1338], ["Ni", "2e", 0.3922, 0.25, 0.9315], ["Ni", "2e", 0.606, 0.25, 0.7311], ["Ni", "2e", 0.7968, 0.25, 0.5369], ["Ni", "2e", 0.9932, 0.25, 0.8294], ["Rh", "2e", 0.3921, 0.25, 0.4291], ["Pt", "2e", 0.1855, 0.25, 0.629], ["Pt", "2e", 0.5883, 0.25, 0.2267], ["Pt", "2e", 0.802, 0.25, 0.0272]]}}, "values": {"formation_energy_eV_per_atom": -0.048, "energy_above_hull_meV_per_atom": 46, "cohesive_energy_eV_per_atom": 5.09, "band_gap_eV": 0.0, "states_at_fermi_level_per_eV_per_atom": 1.03, "unenhanced_sommerfeld_coefficient_mJ_per_K2_per_mol_of_atoms": 2.43, "density_g_per_cm3": 13.78, "volume_Å3_per_atom": 12.54, "magnetic_order": "ferromagnetic", "kind_of_order_is_decided_in_this_method": true, "net_moment_μB_per_formula_unit": 7.42, "formation_energy_with_spin_orbit_eV_per_atom": -0.043, "band_gap_with_spin_orbit_eV": 0.0, "states_at_fermi_level_with_spin_orbit_per_eV_per_atom": 1.04, "dimensions_of_bonding": 3, "is_polar": false, "nearest_neighbours_Å": {"Ni–Ni": 2.52, "Ni–Pt": 2.53, "Ni–Rh": 2.53}, "neighbours": {"Ni1": "1 Rh at 2.53 Å, 6 Ni at 2.55 to 2.77 Å and 5 Pt (3 at 2.58, 1 at 2.60 and 1 at 2.68 Å) [anticuboctahedron]", "Ni2": "4 Pt (1 at 2.53, 1 at 2.56 and 2 at 2.57 Å), 1 Rh at 2.55 Å and 7 Ni at 2.55 to 2.67 Å [anticuboctahedron]", "Ni3": "7 Pt at 2.56 to 2.68 Å and 5 Ni at 2.57 to 2.74 Å [anticuboctahedron]", "Ni4 and Ni5": "5 Ni at 2.52 to 2.77 Å, 4 Pt at 2.53 to 2.72 Å and 3 Rh at 2.55 to 2.61 Å [anticuboctahedron]", "Ni6": "8 Ni at 2.52 to 2.62 Å and 4 Pt (1 at 2.59, 1 at 2.63 and 2 at 2.65 Å) [anticuboctahedron]", "Rh": "8 Ni at 2.53 to 2.61 Å, 2 Pt at 2.66 and 2.71 Å and 2 Rh at 2.68 Å [anticuboctahedron]", "Pt1": "9 Ni at 2.53 to 2.72 Å, 1 Rh at 2.71 Å and 2 Pt at 2.71 Å [anticuboctahedron]", "Pt2": "8 Ni at 2.56 to 2.68 Å, 1 Rh at 2.66 Å and 3 Pt (2 at 2.71 and 1 at 2.75 Å) [anticuboctahedron]", "Pt3": "11 Ni at 2.53 to 2.68 Å and 1 Pt at 2.75 Å [anticuboctahedron]"}, "lowest_mixture_of_other_formulas": [{"formula": "Ni3Pt", "space_group": "Pm-3m", "share_of_atoms": 0.6, "formation_energy_eV_per_atom": -0.09, "structure_is_from": "the Materials Project"}, {"formula": "NiPt", "space_group": "P4/mmm", "share_of_atoms": 0.3, "formation_energy_eV_per_atom": -0.132, "structure_is_from": "the Materials Project"}, {"formula": "Rh", "share_of_atoms": 0.1}], "energy_above_that_mixture_meV_per_atom": 46}, "run_times": {"relaxation_and_ground_state": ["The learned potential PET-OMat, first guess at the structure, which DFT may not use (20 atoms): 8 s on 4 vCPUs (AMD EPYC).", "r²SCAN single point (20 atoms, 36 k-points, spin-polarised): 48 s on 4 vCPUs (Intel Xeon).", "r²SCAN single point, 52 runs: from 11 s (20 atoms, 120 k-points, light settings) to 4.8 min (40 atoms, 180 k-points, spin-polarised) on 16 vCPUs, summing to 59 min.", "r²SCAN relaxation, 6 runs (spin-polarised): from 81 s (20 atoms, 144 k-points, 2 steps) to 3.5 min (20 atoms, 360 k-points, 4 steps) on 16 vCPUs (Intel Xeon), summing to 14 min.", "r²SCAN single point with band energies, 2 runs (20 atoms, 360 k-points, bands at 136 k-points, spin-polarised): 3.1 to 3.4 min each on 16 vCPUs (Intel Xeon).", "r²SCAN single point with density of states (20 atoms, 96 k-points, 768-point k-mesh for the density of states, spin-polarised): 2.2 min on 16 vCPUs (Intel Xeon).", "r²SCAN+SOC single point with density of states (20 atoms, 96 k-points, 768-point k-mesh for the density of states): 6.1 min on 16 vCPUs (Intel Xeon).", "Together these used 23 vCPU-hours."]}}